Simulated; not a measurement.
{"formula": "PbMnInCl5", "space_group": "C2/c", "property": "band gap", "method": {"name": "HSE06, without phonons or spin–orbit coupling, but for the values that name the coupling", "program": "dft", "known_error": "In our tests on 44 magnetic insulators of 3d metals, HSE06 missed the measured gap, mostly an edge of absorption, by 0.7 eV on average, and was usually too wide."}, "notes": ["HSE06's band edges were sought on its k-mesh, at points where the ground state's bands lie at or near their edges, and where its own levels pointed to a narrower gap. So a place that symmetry doesn't fix is usually taken from those bands, and is only rough.", "Excitations within a partly filled d shell can absorb light far below this gap.", "That is with the moments along c, and is only an estimate, since a magnet's band edges may be other states in the two methods.", "Coordinates of k are in the reciprocal axes of the conventional cell.", "The remaining notes are on the crystal's structure and ground state.", "r²SCAN+U+rVV10 can choose the wrong magnetic order, or give one to a crystal that really has none."], "values": {"band_gap_eV": 4.08, "gap_type": "indirect", "valence_top_at": "near k = (0, 0.44, 0)", "conduction_bottom_at": "zone-boundary point k = (0.5, 0.5, −0.5)", "least_direct_gap_eV": 4.16, "least_direct_gap_at": "zone-boundary point k = (0.5, 0.5, −0.5)", "band_gap_with_spin_orbit_eV": 3.67, "sizes_of_the_largest_moments_within_atomic_spheres_μB": {"Mn": 4.35}}, "structure": {"cell": {"a": 8.903, "b": 12.341, "c": 9.708, "beta": 112.6}, "sites": [["Pb", "4a", 0, 0, 0], ["Mn", "4e", 0, 0.3194, 0.25], ["In", "4e", 0, 0.6516, 0.25], ["Cl", "4e", 0, 0.8867, 0.25], ["Cl", "8f", 0.1337, 0.2085, 0.1324], ["Cl", "8f", 0.1743, 0.4242, 0.4549]], "relaxed_in": "r²SCAN+U+rVV10 (U = 1.7 eV on Mn)", "starting_structure": "a calculated one from the Alexandria database"}, "ground_state": {"method": "r²SCAN+U+rVV10", "program": "dft", "energy_above_hull_meV_per_atom": 95, "band_gap_eV": 3.5, "band_gap_with_spin_orbit_eV": 3.09, "magnetic_order": "antiferromagnetic"}, "notes_on_the_results": {"notes": ["The gap with spin–orbit coupling is HSE06's, less the 0.41 eV that the coupling takes from the gap in r²SCAN+U+rVV10 on this structure."]}, "run_times": {"this_property": ["HSE06 single point with band energies (16 atoms, 18 k-points, bands at 5 k-points, spin-polarised): 1.9 min on 16 vCPUs (Intel Xeon)."]}}